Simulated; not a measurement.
{"formula": "Zn2Ta2O7", "space_group": "C2/m", "property": "spin–orbit splittings at the band edges", "method": {"name": "r²SCAN with spin–orbit coupling", "program": "dft", "known_error": "In our tests on 11 semiconductors with no atom heavier than tellurium, r²SCAN's split-off energies were typically 5% under the measured ones (in Carrier and Wei, arXiv:cond-mat/0403409), while its gaps are usually too narrow, and its spin splittings have had only one test against measurement (Sakano et al., arXiv:1205.3005)."}, "notes": ["The bands, and so the gap, were made self-consistent with spin–orbit coupling, with no atom moved.", "The crystal has an inversion, which with time reversal keeps every level twofold, so no band's spins are split.", "Coordinates of k are in the reciprocal axes of the conventional cell.", "The remaining notes are on the crystal's structure and ground state.", "In a wide-gap oxide of Ti, V, Nb, Ta, Mo or W, the gap in r²SCAN is typically 0 to 15% below the measured edge of absorption, by our tests."], "caution": "The crystal's structure or ground state is in some doubt; see the notes after the results.", "values": {"r²SCAN_gap_without_the_coupling_eV": 3.93, "r²SCAN_gap_with_the_coupling_eV": 3.91, "valence_top_at": "near k = (0.08, 0, −0.33)", "conduction_bottom_at": "zone-boundary point k = (0, 1, 0)", "valence_spin_splitting_meV": 0, "valence_spin_splitting_coefficient_α_eV_Å": 0, "conduction_spin_splitting_meV": 0, "conduction_spin_splitting_coefficient_α_eV_Å": 0}, "structure": {"cell": {"a": 6.729, "b": 8.5, "c": 5.33, "beta": 104.14}, "sites": [["Zn", "4g", 0, 0.3145, 0], ["Ta", "4i", 0.2495, 0, 0.3977], ["O", "2c", 0, 0, 0.5], ["O", "4i", 0.4523, 0, 0.7273], ["O", "8j", 0.2127, 0.1817, 0.2075]], "relaxed_in": "r²SCAN", "starting_structure": "a calculated one from the Alexandria database"}, "ground_state": {"method": "r²SCAN", "program": "dft", "energy_above_hull_meV_per_atom": 101, "magnetic_order": "none"}, "notes_on_the_results": {"notes": ["Without the coupling, neither edge is a threefold level that lies clear of the other bands, so no split-off energy is given.", "The remaining notes are on the crystal's structure and ground state.", "Another structure of this formula, one built by analogy with a form of Zn₂V₂O₇, in space group C2/c, lies 24 meV per atom below the crystal."]}, "run_times": {"this_property": ["r²SCAN+SOC single point with band energies (11 atoms, 75 k-points, with a search for the band edges over many further k-points): 8 s on 16 vCPUs (AMD EPYC)."]}}